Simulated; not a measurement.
{"material": "NiAl(110) on HfO₂(101) (tetragonal zirconia structure)", "family": "metal films on oxides and halides", "design": {"metal": "NiAl(110)", "substrate": "t-HfO2(101)"}, "interface": "NiAl(110) on HfO₂(101) (tetragonal zirconia structure)", "metal_structure": "caesium chloride", "model": "A clean film on a clean face, at 0 K. It is strained to a common cell with at least six of its atoms to a layer, and never to a smaller one or a multiple of that, even where the two lattices match, so it usually meets the face at many different sites. The work of adhesion is the work to part them, or twice the metal's surface energy if that is less. The contact angle follows from it by the Young–Dupré equation.", "method": "r²SCAN+rVV10 with PAW at 450 eV, in the DFT code. The learned potential PET-MAD searched for the face's reconstruction and the film's placing, and DFT relaxed the lowest that it found, with the ceramic's lower half held and the film's outer layers rigid. There is no dipole correction. Each material's crystal and surface energy, and an insulator's band edges, were calculated once beforehand, and aren't among this design's timed runs.", "check_against_measurements": {"summary": "The work of adhesion was compared with published wetting, mostly read at second hand (Harding 1970, Ogino 1973, Li 1992, Gladkikh 2015, and others). Nearly all is of liquid drops, whose works were divided by 0.78, the median ratio of the liquids' measured tensions to the calculated surface energies. On 46 pairs, changes were 0.73 J/m² off, against 0.84 for predicting none, but changes of substrate alone were no better than predicting none, and Fe, Co and Ni on silica came out about 1 J/m² too low. So the least change is supported only for a change of metal. A single contact angle, fitted to all pairs, does better, at 0.60. Pairs that reacted in the laboratory were left out, though some are allowed here, such as Ti on MgO. The angle was not scored, and the height and the barrier are unchecked. Three pairs that were found later, on Y₂O₃ and BaTiO₃, were missed by 0.4 to 0.6 J/m², and leave those figures nearly as they are. Only 16 of the listed crystals were compared, so the rest are unchecked, as are films of Sb, Bi and compounds.", "properties": {"work of adhesion": {"bar": "missed, with an error in a change of 0.73 J/m² where at most 0.45 was allowed, and 73% of signs right where 80% were needed", "least_change_taken_as_resolved": "0.8 J/m²"}}, "failed": {"a work of adhesion's change between two substrates": "an error in a change of 0.68 J/m², against a bar of 0.45 and 0.60 for predicting no change"}}, "warnings": ["The film is perfectly ordered, and none of its elements is let gather at a face. Its contact angle is only formal."], "work_of_adhesion_J_per_m2": 1.01, "work_to_part_J_per_m2": 1.01, "work_to_part_before_sides_relax_J_per_m2": 1.73, "work_to_part_by_PET_MAD_J_per_m2": 0.59, "given_back_as_sides_relax_J_per_m2": {"film": 0.19, "ceramic": 0.53}, "contact_angle_degrees": 120, "metal_surface_energy_J_per_m2": 2.0, "ceramic_surface_energy_mean_of_both_faces_J_per_m2": 1.57, "first_layer_above_highest_ceramic_atom_angstrom": 1.68, "first_layer_to_nearest_ceramic_atom": {"Al–O": {"least_angstrom": 1.84, "mean_angstrom": 2.35, "film_atoms": 8, "film_atoms_near_the_least": 5, "near_means_within_angstrom": 0.35}, "Al–Hf": {"least_angstrom": 3.08, "mean_angstrom": 3.2, "film_atoms": 8, "film_atoms_near_the_least": 7, "near_means_within_angstrom": 0.35}, "Ni–O": {"least_angstrom": 2.14, "mean_angstrom": 2.8, "film_atoms": 8, "film_atoms_near_the_least": 2, "near_means_within_angstrom": 0.35}, "Ni–Hf": {"least_angstrom": 2.78, "mean_angstrom": 3.28, "film_atoms": 8, "film_atoms_near_the_least": 3, "near_means_within_angstrom": 0.35}}, "in_the_top_angstrom_of_a_cell_of_the_bare_face": "2 O and 2 Hf", "area_angstrom2": 89.7, "film_principal_strains": [0.0185, -0.0463], "angle_as_laid_between_film_shortest_in_plane_bond_and_face_shortest_repeat_degrees": 41.4, "k_mesh": [3, 3, 1], "electron_barrier_with_HSE06_edges_eV": 2.18, "ceramic_HSE06_gap_on_its_mesh_eV": 6.36, "barrier_range_over_the_middle_atoms_eV": 1.07, "barrier_definition": "The bulk's HSE06 conduction edge, lined up on the electrostatic potential at the slab's middle atoms, less the slab's r²SCAN+rVV10 Fermi level. The range is the span of those atoms' line-ups. That span is between single sites of a thin, relaxed slab, and isn't the mean's error. In 173 test designs the innermost atoms alone moved the mean by at most about 0.25 eV.", "bulk_HSE06_and_r2SCAN_edges_seconds_on_16_CPUs": 11, "crystals": ["NiAl is indexed in Pm-3m, with a = 2.857 Å, as DFT relaxed it. It started from the Crystallography Open Database's entry 9008802, which PET-MAD relaxed first."], "structure_relaxed_by_PET_MAD": {"cell_angstrom": [[-6.285, 7.137, 0.0], [-6.285, -7.137, 0.0], [0.0, 0.0, 26.916]], "elements": ["O", "O", "O", "O", "O", "O", "O", "O", "Hf", "Hf", "Hf", "Hf", "Hf", "Hf", "Hf", "Hf", "O", "O", "O", "O", "O", "O", "O", "O", "O", "O", "O", "O", "O", "O", "O", "O", "Hf", "Hf", "Hf", "Hf", "Hf", "Hf", "Hf", "Hf", "O", "O", "O", "O", "O", "O", "O", "O", "O", "O", "O", "O", "O", "O", "O", "O", "Hf", "Hf", "Hf", "Hf", "Hf", "Hf", "Hf", "Hf", "O", "O", "O", "O", "O", "O", "O", "O", "Al", "Al", "Al", "Al", "Al", "Al", "Al", "Al", "Ni", "Ni", "Ni", "Ni", "Ni", "Ni", "Ni", "Ni", "Al", "Al", "Al", "Al", "Al", "Al", "Al", "Al", "Ni", "Ni", "Ni", "Ni", "Ni", "Ni", "Ni", "Ni", "Al", "Al", "Al", "Al", "Al", "Al", "Al", "Al", "Ni", "Ni", "Ni", "Ni", "Ni", "Ni", "Ni", "Ni", "Al", "Al", "Al", "Al", "Al", "Al", "Al", "Al", "Ni", "Ni", "Ni", "Ni", "Ni", "Ni", "Ni", "Ni"], "positions_angstrom": [[-7.322, -1.971, 5.5], [-7.322, -5.54, 5.5], [-7.322, 1.598, 5.5], [-7.322, 5.166, 5.5], [-4.501, 3.524, 5.749], [-4.501, -0.045, 5.749], [-10.786, -0.045, 5.749], [-4.501, -3.613, 5.749], [-8.534, -3.506, 6.448], [-2.248, 0.063, 6.448], [-8.534, 0.063, 6.448], [-8.534, 3.631, 6.448], [-5.469, 5.288, 6.359], [-5.469, 1.719, 6.359], [-5.469, -5.418, 6.359], [-5.469, -1.849, 6.359], [-9.366, -1.778, 7.045], [-3.081, 1.79, 7.045], [-9.366, 1.79, 7.045], [-3.081, -1.778, 7.045], [-6.664, -3.693, 7.266], [-0.379, -0.125, 7.266], [-6.664, -0.125, 7.266], [-6.664, 3.444, 7.266], [-5.237, 5.236, 8.417], [-5.237, 1.667, 8.417], [-5.237, -5.47, 8.417], [-5.237, -1.901, 8.417], [-8.788, -3.569, 8.719], [-2.503, 0.0, 8.719], [-8.788, 0.0, 8.719], [-8.788, 3.569, 8.719], [-6.492, -3.569, 9.303], [-0.207, -0.0, 9.303], [-6.492, 0.0, 9.303], [-6.492, 3.569, 9.303], [-9.635, -1.784, 9.303], [-3.35, 1.784, 9.303], [-9.635, 1.784, 9.303], [-3.35, -1.784, 9.303], [-7.346, -1.799, 9.806], [-7.319, -5.358, 10.016], [-7.317, 1.734, 10.022], [-7.338, 5.361, 10.0], [-4.605, 3.51, 10.149], [-4.705, -0.094, 10.289], [-10.931, -0.116, 10.164], [-4.585, -3.669, 10.245], [-9.428, -1.813, 11.432], [-3.204, 1.73, 11.349], [-9.435, 1.555, 11.426], [-3.179, -1.7, 11.431], [-6.79, -3.534, 11.835], [-0.442, 0.052, 11.8], [-6.904, -0.17, 12.02], [-6.747, 3.534, 11.577], [-4.532, 3.51, 12.161], [-4.482, -0.072, 12.327], [-10.824, -0.084, 12.192], [-4.33, -3.624, 12.26], [-7.749, -1.891, 12.677], [-7.689, -5.327, 12.251], [-7.553, 1.79, 12.272], [-7.537, 5.282, 12.243], [-5.414, 5.261, 12.709], [-5.397, 1.732, 12.692], [-5.08, -5.373, 13.078], [-5.166, -1.954, 13.129], [-9.054, -3.696, 13.209], [-2.65, 0.258, 13.311], [-9.347, -0.401, 13.596], [-8.75, 3.567, 13.066], [-18.025, -2.605, 15.032], [-15.558, 3.492, 15.065], [-14.786, 0.758, 15.082], [-18.787, -0.017, 15.371], [-22.652, -0.948, 15.209], [-19.507, 2.62, 15.36], [-17.344, -5.345, 14.984], [-14.02, -1.855, 15.441], [-15.657, -3.618, 15.24], [-19.57, -4.522, 15.433], [-12.45, -0.085, 15.449], [-16.421, -0.917, 15.538], [-20.248, -1.886, 15.481], [-17.182, 1.736, 15.46], [-21.084, 0.915, 15.211], [-17.948, 4.395, 15.402], [-15.99, -2.312, 17.356], [-19.916, -3.191, 17.41], [-19.134, -5.852, 17.367], [-16.801, 0.414, 17.405], [-20.732, -0.456, 17.342], [-17.561, 3.086, 17.371], [-21.511, 2.188, 17.278], [-18.34, 5.744, 17.388], [-17.573, -4.059, 17.244], [-15.214, 2.18, 17.292], [-14.446, -0.469, 17.38], [-18.359, -1.407, 17.38], [-22.248, -2.285, 17.286], [-19.144, 1.296, 17.432], [-23.069, 0.426, 17.236], [-19.925, 3.949, 17.415], [-17.958, -2.723, 19.396], [-15.601, 3.522, 19.396], [-14.816, 0.845, 19.396], [-18.744, -0.047, 19.396], [-22.672, -0.939, 19.396], [-19.53, 2.63, 19.396], [-17.173, -5.4, 19.396], [-14.03, -1.831, 19.396], [-15.601, -3.615, 19.396], [-19.53, -4.508, 19.396], [-12.459, -0.047, 19.396], [-16.387, -0.939, 19.396], [-20.315, -1.831, 19.396], [-17.173, 1.738, 19.396], [-21.101, 0.845, 19.396], [-17.958, 4.414, 19.396], [-15.994, -2.277, 21.416], [-19.922, -3.169, 21.416], [-19.137, -5.846, 21.416], [-16.78, 0.399, 21.416], [-20.708, -0.493, 21.416], [-17.566, 3.076, 21.416], [-21.494, 2.184, 21.416], [-18.351, 5.752, 21.416], [-17.566, -4.061, 21.416], [-15.209, 2.184, 21.416], [-14.423, -0.493, 21.416], [-18.351, -1.385, 21.416], [-22.28, -2.277, 21.416], [-19.137, 1.292, 21.416], [-23.065, 0.399, 21.416], [-19.923, 3.968, 21.416]]}, "structure_relaxed_by_DFT": {"cell_angstrom": [[-6.285, 7.137, 0.0], [-6.285, -7.137, 0.0], [0.0, 0.0, 26.916]], "elements": ["O", "O", "O", "O", "O", "O", "O", "O", "Hf", "Hf", "Hf", "Hf", "Hf", "Hf", "Hf", "Hf", "O", "O", "O", "O", "O", "O", "O", "O", "O", "O", "O", "O", "O", "O", "O", "O", "Hf", "Hf", "Hf", "Hf", "Hf", "Hf", "Hf", "Hf", "O", "O", "O", "O", "O", "O", "O", "O", "O", "O", "O", "O", "O", "O", "O", "O", "Hf", "Hf", "Hf", "Hf", "Hf", "Hf", "Hf", "Hf", "O", "O", "O", "O", "O", "O", "O", "O", "Al", "Al", "Al", "Al", "Al", "Al", "Al", "Al", "Ni", "Ni", "Ni", "Ni", "Ni", "Ni", "Ni", "Ni", "Al", "Al", "Al", "Al", "Al", "Al", "Al", "Al", "Ni", "Ni", "Ni", "Ni", "Ni", "Ni", "Ni", "Ni", "Al", "Al", "Al", "Al", "Al", "Al", "Al", "Al", "Ni", "Ni", "Ni", "Ni", "Ni", "Ni", "Ni", "Ni", "Al", "Al", "Al", "Al", "Al", "Al", "Al", "Al", "Ni", "Ni", "Ni", "Ni", "Ni", "Ni", "Ni", "Ni"], "positions_angstrom": [[-7.322, -1.971, 5.5], [-7.322, -5.54, 5.5], [-7.322, 1.598, 5.5], [-7.322, 5.166, 5.5], [-4.501, 3.524, 5.749], [-4.501, -0.045, 5.749], [-10.786, -0.045, 5.749], [-4.501, -3.613, 5.749], [-8.534, -3.506, 6.448], [-2.248, 0.063, 6.448], [-8.534, 0.063, 6.448], [-8.534, 3.631, 6.448], [-5.469, 5.288, 6.359], [-5.469, 1.719, 6.359], [-5.469, -5.418, 6.359], [-5.469, -1.849, 6.359], [-9.366, -1.778, 7.045], [-3.081, 1.79, 7.045], [-9.366, 1.79, 7.045], [-3.081, -1.778, 7.045], [-6.664, -3.693, 7.266], [-0.379, -0.125, 7.266], [-6.664, -0.125, 7.266], [-6.664, 3.444, 7.266], [-5.237, 5.236, 8.417], [-5.237, 1.667, 8.417], [-5.237, -5.47, 8.417], [-5.237, -1.901, 8.417], [-8.788, -3.569, 8.719], [-2.503, 0.0, 8.719], [-8.788, 0.0, 8.719], [-8.788, 3.569, 8.719], [-6.492, -3.569, 9.303], [-0.207, 0.0, 9.303], [-6.492, 0.0, 9.303], [-6.492, 3.569, 9.303], [-9.635, -1.784, 9.303], [-3.35, 1.784, 9.303], [-9.635, 1.784, 9.303], [-3.35, -1.784, 9.303], [-7.363, -1.8, 9.727], [-7.335, -5.365, 9.928], [-7.335, 1.749, 9.937], [-7.355, 5.358, 9.93], [-4.62, 3.513, 10.132], [-4.686, -0.103, 10.272], [-10.914, -0.088, 10.12], [-4.587, -3.669, 10.22], [-9.423, -1.802, 11.379], [-3.172, 1.798, 11.32], [-9.42, 1.564, 11.399], [-3.171, -1.738, 11.421], [-6.832, -3.537, 11.721], [-0.448, 0.055, 11.702], [-6.973, -0.169, 11.895], [-6.806, 3.538, 11.558], [-4.534, 3.488, 12.147], [-4.463, -0.097, 12.331], [-10.816, -0.1, 12.139], [-4.328, -3.613, 12.235], [-7.724, -1.89, 12.639], [-7.66, -5.327, 12.249], [-7.561, 1.788, 12.281], [-7.529, 5.304, 12.288], [-5.425, 5.268, 12.584], [-5.41, 1.698, 12.544], [-5.11, -5.38, 12.99], [-5.268, -1.96, 13.021], [-9.06, -3.654, 13.189], [-2.611, 0.255, 13.206], [-9.37, -0.448, 13.549], [-8.786, 3.55, 13.071], [-18.046, -2.615, 14.976], [-15.574, 3.476, 15.023], [-14.832, 0.732, 15.003], [-18.8, -0.026, 15.289], [-22.662, -0.97, 15.159], [-19.502, 2.594, 15.298], [-17.397, -5.364, 14.888], [-14.038, -1.88, 15.358], [-15.716, -3.632, 15.11], [-19.599, -4.555, 15.354], [-12.479, -0.104, 15.379], [-16.455, -0.914, 15.492], [-20.248, -1.905, 15.422], [-17.175, 1.704, 15.424], [-21.119, 0.925, 15.122], [-17.966, 4.374, 15.348], [-15.986, -2.334, 17.273], [-19.913, -3.207, 17.326], [-19.133, -5.862, 17.289], [-16.798, 0.4, 17.351], [-20.742, -0.456, 17.249], [-17.553, 3.079, 17.306], [-21.507, 2.185, 17.179], [-18.331, 5.74, 17.315], [-17.58, -4.067, 17.136], [-15.21, 2.166, 17.232], [-14.452, -0.478, 17.3], [-18.365, -1.418, 17.322], [-22.238, -2.3, 17.197], [-19.129, 1.285, 17.376], [-23.078, 0.438, 17.123], [-19.911, 3.937, 17.346], [-17.947, -2.73, 19.318], [-15.59, 3.516, 19.318], [-14.805, 0.839, 19.318], [-18.733, -0.053, 19.318], [-22.661, -0.945, 19.318], [-19.519, 2.623, 19.318], [-17.162, -5.406, 19.318], [-14.019, -1.837, 19.318], [-15.59, -3.622, 19.318], [-19.519, -4.514, 19.318], [-12.448, -0.053, 19.318], [-16.376, -0.945, 19.318], [-20.304, -1.837, 19.318], [-17.162, 1.731, 19.318], [-21.09, 0.839, 19.318], [-17.947, 4.408, 19.318], [-15.983, -2.283, 21.338], [-19.911, -3.176, 21.338], [-19.126, -5.852, 21.338], [-16.769, 0.393, 21.338], [-20.697, -0.499, 21.338], [-17.554, 3.07, 21.338], [-21.483, 2.177, 21.338], [-18.34, 5.746, 21.338], [-17.554, -4.068, 21.338], [-15.198, 2.177, 21.338], [-14.412, -0.499, 21.338], [-18.34, -1.391, 21.338], [-22.268, -2.283, 21.338], [-19.126, 1.285, 21.338], [-23.054, 0.393, 21.338], [-19.912, 3.962, 21.338]]}, "notes_on_the_results": {"warnings": ["The ceramic's top, from which the height is taken, is at its highest O, and 0.45 Å above the bare face's. Of the atoms in its outer 1 Å, 4 of 8 O have risen by 0.11 to 0.45 Å, 3 of 8 Hf have risen by 0.13 to 0.49 Å, 2 of 8 O have sunk by 0.28 to 0.32 Å and 1 of 8 Hf has sunk by 0.11 Å. The rest have kept their heights within 0.1 Å."]}, "run_times": ["search of a film's placings with PET-MAD (136 atoms): 124 s on 16 vCPUs (Intel Xeon).", "r²SCAN+rVV10 relaxation of a slab, 5 runs (64 to 136 atoms): 49 to 719 s each on 16 vCPUs (AMD EPYC, Intel Xeon).", "r²SCAN+rVV10 levels of a slab (136 atoms): 252 s on 16 vCPUs (Intel Xeon)."]}